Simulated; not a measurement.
{"film": "HfN", "face": "HfN(100)", "precursor": "Hf(CH3)2Cp2", "co_reactants": ["(CH3)3CNH2"], "abbreviations": {"CpH": "cyclopentadiene, C5H6", "Cp": "cyclopentadienyl, C5H5"}, "about": "A calculated cycle of thermal atomic layer deposition (ALD), in growth on one face of the film itself, so it says nothing of nucleation on another material. Its values are calculated, and use a measurement only where they say so. The precursor and the process may never have been tried, and volatility wasn't calculated. * marks an adsorbed species, (g) a gas and (s) a solid. Formulas show which atoms are joined, and no multiple bonds.", "caveat": "In rev-vdW-DF2's tests of this slab with Cl, CO and an adatom, a finer k-mesh than the energies' moved an energy of adsorption by up to 0.02 eV (1.1%), a wider cell (where the site was the same) by 0.01 eV (0.6%), and more held layers by 0.07 eV (3.0%), where the percentages are of those energies' mean size. Its low work function can bring the program's warning of density in the vacuum, but 7.5 Å more vacuum moved the energies of NH₃, NH₂ and Br by at most 0.001 eV (0.1% of their binding). Vibrations are taken on a rigid slab, so by the reduced mass the stretch of a bond to one of its N, other than H's, can be a quarter or more too low.", "series": ["Thermal ALD on HfN(100) with (CH3)3CNH2, in which the metal's precursor changes", "Thermal ALD on HfN(100) from Hf(CH3)2Cp2, in which the co-reactant changes", "Thermal ALD from Hf(CH3)2Cp2 and (CH3)3CNH2, in which the film or its face changes"], "conditions": "Hf(CH3)2Cp2 at 10 Pa for 2 s, then (CH3)3CNH2 at 100 Pa for 10 s, each followed by 5 s in vacuum.", "method": {"slab": "The slab was cut from the crystal at rev-vdW-DF2's lattice (a = 4.529 Å), and is 6.9 Å thick, with its lowest 50% of atoms held and Hf and N outermost. In rev-vdW-DF2 it had the lowest surface energy of 6 endings with the film's own formula, of 6 low-index faces that aren't polar, each in its smallest cell.", "dft": "Plane-wave PAW DFT in our DFT code. Each adsorbed fragment and each step was calculated alone on a slab about 11 to 14 Å wide. Learned potentials proposed poses and paths, and rev-vdW-DF2 gave the structures and the adsorbates' harmonic vibrations. r²SCAN+rVV10, optB88-vdW and RPBE are single points on those. optB88-vdW is close kin to rev-vdW-DF2, so their agreement shows little. RPBE has no dispersion, and can leave a molecule unbound on those structures, which acts as a false barrier to its landing, so its kinetics means little for bulky precursors.", "network": "The steps were listed by rule: the loss of each ligand, the scissions of small fragments, chosen transfers of H and of ligands, and the ways to volatile products. A step outside that list may be faster. A metal complex or silane that any of our cycles doses is taken only in the pose in which it lands, even where a step makes it on the face. Some have a form that is lower by 0.2 to about 2 eV, so such a step can be far too slow. A larger ligand breaks down only by the one or two routes that a rough search with the learned potential PET-MAD found easiest, and takes H in one order. That choice matters: for one Ru precursor, adding other cycles' carbon fragments cut the growth 7 to 600 times, and the precursor's own deposition thousands of times. On a nitride the metal can also take one NH3, or a fragment of it, which may have fewer H as ligands leave. It keeps that while its other ligands leave in one assumed order. The metal and its N then join a nitride as at a kink, bare or with one adsorbed O, or in the further run with one halogen, and nitrides can grow in every run. No N bridges two adsorbed metal atoms, and the slab's own N can be bonded to, but leaves only by way of the solid. An amine or a hydrazine gives the metal N only by breaking on the face. For crowding, species with only N, H and the metal count as a co-reactant's, whichever reactant brought their N.", "rates": "Harmonic transition-state theory, on the adsorbates' own modes less a saddle's lowest, with those under 50 cm⁻¹ raised to that, and ideal gases with their full entropy. There's no tunnelling, and equivalent paths count once. Diffusion and a molecule's landing in its adsorbed state are assumed to have no barrier. An atom joins or leaves a solid, with no barrier, as a bare adatom. On a flat face a lone one usually lies well above the solid, so the last ligand may leave more easily at a real step or island. A metal atom can also do so with one of the face's O, as at a kink, and in a further run with one halogen. Either can give etching, which may or may not be real. Where DFT's layers of a compound film's own elements, or of Al or Zn, gather into islands, atoms also pass straight between those and the solids, which can speed etching as well as growth, though a step's values are a lone adatom's. Other atoms first have to leave theirs.", "simulation": "Our own mean-field rate equations, with 15 sites a nm² and nothing fitted to measurements, ran from the clean face for up to 100 cycles. Residues can go on building up for thousands, so even a growth that isn't marked as still changing may later fall, or stop. By-products never return, one with a metal, Si or B but no C or H leaves no faster than its vapour pressure in that functional allows (where it isn't also a reactant, and the calculated solids and 100 Pa of O2 can make it up; RPBE's is often many powers of ten above the others', and can give false etching), and the face keeps its structure. In a cycle, residues stay on top and block the face, and a solid that their chemical potentials favour is only noted. The precursor was also run by itself, on the steps that all its cycles on this face share, and once more with its metal's carbides, nitrides, oxides and phosphides free to grow and one atomic layer of the film within reach. Any carbon of its own can also become graphite, with no barrier, in a third such run, and in no other. In those three its own O, and its N except on a nitride, are crowded as its other fragments are. No other solid has a surface of its own, so the model can miss the growth of an oxide that ends a real window. The cycles ended sooner only where they repeated exactly, or were very slow to integrate. Any others are marked as still changing if their deposit varied by over 5% plus 0.005 atoms a nm² in the last 30, unless they swing. A swing's mean can depend on the time steps. The metal and each calculated compound of the film's two elements can grow, with no barrier to nucleation or to mixing, though a bare metal atom reaches a compound only through its pure solid, and one atomic layer of the earlier film can react in each cycle, or in the whole of a reactant's run by itself. Many windows rest on that depth. Bare foreign adatoms that are under 1e-20 a site name no solid, unless the face also holds islands of them, or bare carbon chains.", "crowding": "A fragment's binding weakens as in DFT's layers of it, or of one with the same two or more atoms other than H, and steeply beyond the densest, which a small cell can make too sharp for a large ligand. Any other, and NH3, is raised by the layer's spreading pressure times its van der Waals footprint, and if it's volatile by at most its binding. Any attraction in DFT's layers is left out, unless single atoms gather into islands. A gas with a calculated vapour pressure counts as volatile above 1e-4 Pa, a sharp switch that can itself start or stop the growth. Only this cycle's own layers lend their curves, so another cycle on this face may crowd the same fragment differently. A molecule that may lie on top of the layer takes almost no room, so one that evaporates slowly can pile up past a layer. A metal complex's saddle is raised as its reactants are, and any other by the mean of its two sides. There are no hydrogen bonds between unlike species, so NH3 and H2O are hindered too much. In 5678 of our rev-vdW-DF2 calculations of a fragment or a saddle in a layer of another, made after this rule was chosen, the mean rise was 0.52 eV, and 0.80 eV by this rule, whose mean error was 0.50 eV (77% of the rises' mean size). 40% of those layers were of O, CO, Cl or F, and 75% on pure metals. A full layer can jam, since a step's products need their whole size in it, which can give a false lack of growth. Growth can be very sensitive to those sizes: making one residue 7% smaller cut one cycle's a hundredfold, and giving fragments that differ only in H their own sizes, in place of one, moved some onsets by over 200 K, in several functionals alike. The model also assumes that H crowds only H, that bare metal atoms crowd only each other, that a co-reactant's own O, N, halogen, Si, B, Al or Zn species crowd only each other (but for O beside a halide or oxide precursor), and that all the rest crowd each other. In DFT's layers those groups do crowd each other. The assumption stands in for a real layer's defects and for reactions on top of it, so the groups' amounts can add up to more than a real face holds. One further run has a single group. Where a layer was calculated in two cells, and its lone fragment binds more strongly in the wider one than in the narrower, that gain is left out, as is any smaller repulsion."}, "checks_against_measurements": ["This model missed our pass mark against published processes (70% of each outcome right, and temperatures within 50 K, better than guessing their median and 75% in order). So did an earlier version, whose cases guided its changes. It ran at its own doses, on flat faces, and is fitted to no case, but wasn't built blind to any. Growth counted, self-limited or not, at any temperature that the paper tried, unless one foreign solid stayed favoured. The figures are rev-vdW-DF2's. Its new cases are too few for a pass. Of 6 processes that grew the metal, it grew it in 3, but all of those are just old cases with one more dose. In 6 that grew an oxide or a nitride, it grew no metal, but nothing else either. For 7 precursors, its temperatures of decomposition were a mean 219 K from the published ones (42% of the absolute temperature; +162 K with its sign), or 120 K (23%; +40 K) if their carbon can become graphite, against 85 K for guessing their median. Many of the published ones are only upper bounds, and one is disputed. On the old cases, which are no test of the changes, it grew the metal in 19 of the 24 that did (RPBE in 4, and rev-vdW-DF2 in 2 if every adsorbate crowds every other), and wrongly in 3 of the 11 that didn't. It was off by 78 K (16%; +58 K) in 18 lowest reported temperatures of growth, against 47 K for guessing, and by 267 K (50%; +255 K) in 8 of decomposition, or 126 K (24%; +37 K) with graphite, against 86 K. Temperatures outside 50 to 650 °C count as those ends, and without graphite 9 of the 15 precursors didn't decompose below 650 °C. Most of the processes that grew the metal burn the ligands of Ru, Rh or Ir, and none confirms the model's growth from a chloride, or of a silicide or an aluminide.", "The model also missed our pass mark on published processes for Co, Cu, Ni, Pt, W and four nitrides, with no silicide or aluminide among them. They were listed beforehand, but the model was then changed after runs on closely related cycles, and a few weren't calculated. In rev-vdW-DF2 it grew the metal in 13 of 15 that did (7 if every adsorbate crowds every other, and 4 in RPBE), though two of those were only a Cu precursor's own decomposition. The count stayed at 13 until more of nitrogen's steps were added, which made it 14, but that came after these results had been seen, so the gain is no test. It grew the metal in just 2 of 12 more that had been set aside as poorer tests. It grew a conducting nitride in 2 of 10 that did, and only from 450 °C. Of 28 that gave an oxide, another nitride or nothing, it wrongly grew the conductor in 11 (4 with that crowding), and nothing in 14. With O₂ or O₃ as the only co-reactant, all 12 processes of Co, Cu, Ni and W really gave oxides, but it gave the metal in 7. It was off by a mean 122 K (23% of the absolute temperature; +89 K with its sign) in 11 lowest reported temperatures of growth, most of all on the nitrides, against 79 K for guessing their median. In 11 temperatures of decomposition, many only bounds and none on Cu or Ni, it was off by 264 K (51%; +264 K), or 135 K (26%; +84 K) with graphite, against 66 K. Those figures count as 650 °C the 2 that didn't grow below that, and the 7 that didn't decompose (1 with graphite).", "Against the tabulated enthalpies of 26 whole reactions of 12 precursors (halides, carbonyls and RuO₄), for each molecule of precursor, the mean absolute error was 1.57 eV (47% of the mean size) in rev-vdW-DF2, 1.59 (47%) in r²SCAN+rVV10, 1.94 (57%) in optB88-vdW and 1.76 (52%) in RPBE. Every one was too far uphill in every method, so the methods' spread doesn't show this error. VASP repeated three of them in all but RPBE, and was a further 0.05 to 0.36 eV uphill (2% to 13% of the error). In rev-vdW-DF2, 93 differences between them of over 0.3 eV (5.1 on average) were 15% off, and 95% had the right sign. So rev-vdW-DF2 missed our pass mark (0.5 eV and 15%). For 3 that burn two precursors' ligands, the mean absolute error was 5.53 eV (8.9% of the mean size) in rev-vdW-DF2, 4.46 (7.1%) in r²SCAN+rVV10, 5.67 (9.1%) in optB88-vdW and 4.88 (7.8%) in RPBE. So rev-vdW-DF2 missed our pass mark (the same).", "Against 15 barriers of small molecules on Ru, Rh, Ir and NiAl, derived from measurements (three are those of functionals that match molecular beams, one of them RPBE), the mean absolute error was 0.41 eV (46% of the mean size) in rev-vdW-DF2, 0.50 (55%) in r²SCAN+rVV10, 0.35 (39%) in optB88-vdW and 0.16 (18%) in RPBE. On average rev-vdW-DF2 put the 7 from the gas 0.56 eV (77%) too low, the 5 splittings on the surface 0.29 eV (31%) too low and the 3 recombinations 0.28 eV (22%) too high. In rev-vdW-DF2, 29 differences between them of over 0.2 eV (0.87 on average) were 58% off, and 86% had the right sign. So rev-vdW-DF2 missed our pass mark (0.2 eV and 25%, with differences under 50% off and 85% right in sign). RPBE met it. Trends between faces are barely tested. No measured case had a halogen, a precursor or a large ligand, or was on Mo or a silicide.", "Against 9 binding energies of H, O and small molecules on Ru, Rh and Ir, derived from measurements, the mean absolute error was 0.33 eV (29% of the mean size) in rev-vdW-DF2, 0.49 (43%) in r²SCAN+rVV10, 0.33 (29%) in optB88-vdW and 0.29 (25%) in RPBE. In rev-vdW-DF2, all of them were too strong. RPBE's error is mostly that of NH₃ and two alkanes, which it binds too weakly or not at all. In rev-vdW-DF2, 7 differences between them of over 0.2 eV (0.61 on average) were 25% off, and 100% had the right sign. So rev-vdW-DF2 missed our pass mark (0.2 eV and 25%, with differences under 50% off and 85% right in sign). Trends between faces are barely tested. No measured case had a halogen, a precursor or a large ligand, or was on Mo or a compound."], "this_network": {"fragments": 103, "steps": {"with a saddle": 174, "with no saddle on their lowest proposed path": 2, "with an estimated top": 8}, "layers": 14}, "how_steps_are_given": "Each functional's list is the reaction energy and the barrier (electronic, in eV), and log10 of the rate constant per second at 200, 300 and 400 °C. All are for the bare face, and count from reactants that lie apart, so crowding changes them. A rate is the constant times each reactant's coverage, and a landing's is for one site at its dose's pressure. The bonds and the prefactor are rev-vdW-DF2's, and the prefactor goes with the electronic barrier at 300 °C. The lists of fastest steps rank only scissions, chosen transfers and desorption, and not additions or most other reverse steps, which may be faster.", "cycle": {"simulation": "rev-vdW-DF2's at 400 °C", "outcome": "no growth of HfN, with solid C favoured", "route": "A closed route for one unit of film, which doesn't run at any useful rate. It's pieced together from the commonest steps in any of that simulation's cycles, with a preference for taking up a co-reactant and for ordinary by-products.", "net": {"reaction": "Hf(CH3)2Cp2(g) + (CH3)3CNH2(g) → HfN(s) + 2 CpH(g) + CH3C(CH2)CH3(g) + 1/4 C2H4(g) + 3/2 CH4(g)", "electronic energy, and free energy at 200, 300 and 400 °C with each gas at 1 bar, in eV": {"rev-vdW-DF2": [-0.52, -2.64, -3.03, -3.42], "r²SCAN+rVV10": [-0.2, -2.32, -2.71, -3.1], "optB88-vdW": [-0.54, -2.66, -3.05, -3.43], "RPBE": [-0.83, -2.96, -3.35, -3.73]}, "agreement": "The functionals agree on the sign at 300 °C, where they differ by up to 0.64 eV, or 21% of its mean size."}, "doses": [{"dose": "Hf(CH3)2Cp2", "sum": "Hf(CH3)2Cp2(g) + 3/2 CN* → Hf(cyclo[CCHCHCHCH])(Cp)* + 1/4 C2H4(g) + 3/2 CHCN* + 9/2 H*", "steps": [{"step": "Hf(CH3)2Cp2(g) → Hf(CH3)2Cp2*", "rev-vdW-DF2": [-1.07, 0.0, 3.6, 3.6, 3.6], "r²SCAN+rVV10": [-1.33, 0.0, 3.6, 3.6, 3.6], "optB88-vdW": [-1.24, 0.0, 3.6, 3.6, 3.6], "RPBE": [0.2, 0.2, -3.5, -2.9, -2.5]}, {"step": "Hf(CH3)2Cp2* → Hf(CH3)Cp2* + CH3*", "rev-vdW-DF2": [0.74, 4.5, 5.8, 6.7], "r²SCAN+rVV10": [-1.09, 0.6, 6.0, 7.0, 7.7], "optB88-vdW": [-0.81, 0.66, 5.3, 6.4, 7.2], "RPBE": [0.09, 1.13, 0.3, 2.3, 3.7], "bonds_at_the_saddle": "Hf–C 3.04 Å", "log10_prefactor": 12.3}, {"step": "Hf(CH3)Cp2* → HfCp2* + CH3*", "rev-vdW-DF2": [8.1, 8.9, 9.5], "r²SCAN+rVV10": [-0.29, 0.42, 8.8, 9.5, 10.0], "optB88-vdW": [-0.24, 0.42, 8.8, 9.5, 10.0], "RPBE": [-0.53, 0.38, 9.2, 9.9, 10.3], "bonds_at_the_saddle": "Hf–C 3.78 Å", "log10_prefactor": 13.2}, {"step": "HfCp2* → Hf(cyclo[CCHCHCHCH])(Cp)* + H*", "rev-vdW-DF2": [-0.55, 0.9, 5.0, 6.4, 7.4], "r²SCAN+rVV10": [-0.85, 6.2, 7.4, 8.2], "optB88-vdW": [-0.75, 0.85, 5.6, 6.9, 7.8], "RPBE": [-0.68, 1.01, 3.8, 5.4, 6.5], "bonds_at_the_saddle": "C–H 1.60 Å", "log10_prefactor": 14.3}, {"step": "CH3* → CH2* + H*", "times": "2", "rev-vdW-DF2": [0.74, 1.55, -3.0, -0.3, 1.5], "r²SCAN+rVV10": [0.5, 1.54, -2.9, -0.3, 1.6], "optB88-vdW": [0.63, 1.49, -2.4, 0.1, 1.9], "RPBE": [0.82, 1.69, -4.5, -1.6, 0.5], "bonds_at_the_saddle": "C–H 1.92 Å", "log10_prefactor": 13.3}, {"step": "CN* + CH2* → CH2CN*", "times": "3/2", "rev-vdW-DF2": [-0.77, 0.8, 3.9, 5.4, 6.4], "r²SCAN+rVV10": [-0.5, 0.95, 2.3, 4.1, 5.3], "optB88-vdW": [-0.63, 0.87, 3.1, 4.8, 5.9], "RPBE": [-0.73, 0.92, 2.7, 4.4, 5.6], "bonds_at_the_saddle": "C–C 1.92 Å", "log10_prefactor": 12.4}, {"step": "CH2CN* → CHCN* + H*", "times": "3/2", "rev-vdW-DF2": [0.14, 1.27, 1.0, 3.1, 4.6], "r²SCAN+rVV10": [-0.16, 1.22, 1.5, 3.5, 4.9], "optB88-vdW": [0.0, 1.21, 1.6, 3.6, 5.0], "RPBE": [0.05, 1.38, -0.2, 2.1, 3.7], "bonds_at_the_saddle": "C–H 1.64 Å", "log10_prefactor": 14.2}, {"step": "2 CH2* → C2H4*", "times": "1/4", "rev-vdW-DF2": [0.81, 4.5, 6.1, 7.1], "r²SCAN+rVV10": [-0.55, 1.11, 1.4, 3.5, 4.9], "optB88-vdW": [-0.7, 0.87, 3.9, 5.6, 6.7], "RPBE": [-0.85, 0.92, 3.4, 5.1, 6.3], "bonds_at_the_saddle": "C–C 2.32 Å", "log10_prefactor": 13.2}, {"step": "C2H4* → C2H4(g)", "times": "1/4", "rev-vdW-DF2": [0.98, 0.98, 5.9, 7.7, 8.9], "r²SCAN+rVV10": [1.46, 1.46, 0.8, 3.5, 5.3], "optB88-vdW": [1.14, 1.14, 4.2, 6.3, 7.7], "RPBE": [0.53, 0.53, 10.7, 11.7, 12.3], "log10_prefactor": 16.3}]}, {"dose": "(CH3)3CNH2", "sum": "Hf(cyclo[CCHCHCHCH])(Cp)* + (CH3)3CNH2(g) + 3/2 CHCN* + 9/2 H* → HfN(s) + 2 CpH(g) + CH3C(CH2)CH3(g) + 3/2 CH4(g) + 3/2 CN*", "steps": [{"step": "Hf(cyclo[CCHCHCHCH])(Cp)* → Hf(Cp)* + cyclo[CCHCHCHCH]*", "note": "Its top is the highest of several saddles.", "rev-vdW-DF2": [1.2, 1.67, -5.2, -2.1, 0.1], "r²SCAN+rVV10": [1.05, 1.53, -3.6, -0.8, 1.2], "optB88-vdW": [1.14, 1.64, -4.8, -1.8, 0.4], "RPBE": [0.82, 1.49, -3.3, -0.5, 1.4], "bonds_at_the_saddle": "Hf–C 4.22 Å", "log10_prefactor": 12.6}, {"step": "(CH3)3CNH2(g) → (CH3)3CNH2*", "rev-vdW-DF2": [-1.27, 0.0, 5.0, 4.9, 4.9], "r²SCAN+rVV10": [-1.45, 0.0, 5.0, 4.9, 4.9], "optB88-vdW": [-1.4, 0.0, 5.0, 4.9, 4.9], "RPBE": [-0.29, 0.0, 3.3, 3.0, 2.8]}, {"step": "(CH3)3CNH2* → CH3C(CH3)CH3* + NH2*", "rev-vdW-DF2": [-0.75, 1.32, 1.0, 3.2, 4.7], "r²SCAN+rVV10": [-1.1, 1.2, 2.2, 4.2, 5.6], "optB88-vdW": [-0.92, 1.23, 1.9, 3.9, 5.4], "RPBE": [-0.69, 1.32, 0.9, 3.1, 4.7], "bonds_at_the_saddle": "C–N 2.26 Å", "log10_prefactor": 14.8}, {"step": "Hf(Cp)* + NH2* → Hf(NH2)(Cp)*", "rev-vdW-DF2": [-1.24, 0.22, 10.6, 11.0, 11.2], "r²SCAN+rVV10": [-1.13, 0.4, 8.8, 9.5, 9.9], "optB88-vdW": [-1.18, 0.26, 10.3, 10.7, 11.0], "RPBE": [-0.83, 0.6, 6.6, 7.7, 8.4], "bonds_at_the_saddle": "Hf–N 3.29 Å", "log10_prefactor": 12.9}, {"step": "Hf(NH2)(Cp)* → HfCp(NH)* + H*", "rev-vdW-DF2": [-0.2, 0.72, 6.6, 7.7, 8.5], "r²SCAN+rVV10": [-0.42, 0.76, 6.2, 7.4, 8.2], "optB88-vdW": [-0.35, 0.75, 6.4, 7.5, 8.3], "RPBE": [-0.35, 0.76, 6.3, 7.5, 8.3], "bonds_at_the_saddle": "N–H 1.40 Å", "log10_prefactor": 14.1}, {"step": "HfCp(NH)* → HfCpN* + H*", "rev-vdW-DF2": [0.54, 1.02, 2.8, 4.5, 5.7], "r²SCAN+rVV10": [0.34, 1.03, 2.7, 4.4, 5.6], "optB88-vdW": [0.4, 1.04, 2.5, 4.3, 5.5], "RPBE": [0.43, 1.07, 2.3, 4.1, 5.3], "bonds_at_the_saddle": "N–H 1.46 Å", "log10_prefactor": 13.5}, {"step": "HfCpN* → HfN* + (Cp)*", "note": "Its top is the highest of several saddles.", "rev-vdW-DF2": [0.52, 0.86, 3.8, 5.3, 6.4], "r²SCAN+rVV10": [0.59, 0.92, 3.3, 4.9, 6.0], "optB88-vdW": [0.46, 0.82, 4.3, 5.8, 6.8], "RPBE": [0.77, 1.25, -0.3, 1.9, 3.5], "bonds_at_the_saddle": "Hf–C 2.98 Å", "log10_prefactor": 12.9}, {"step": "CH3C(CH3)CH3* → CH3C(CH2)CH3* + H*", "rev-vdW-DF2": [0.32, 1.36, 0.0, 2.3, 4.0], "r²SCAN+rVV10": [0.04, 1.48, -1.3, 1.3, 3.1], "optB88-vdW": [0.18, 1.35, 0.1, 2.4, 4.1], "RPBE": [0.25, 1.46, -1.1, 1.4, 3.2], "bonds_at_the_saddle": "C–H 1.79 Å", "log10_prefactor": 14.3}, {"step": "cyclo[CCHCHCHCH]* + H* → (Cp)*", "rev-vdW-DF2": [-0.37, 1.23, -0.8, 1.6, 3.2], "r²SCAN+rVV10": [-0.07, 1.41, -2.7, 0.0, 1.9], "optB88-vdW": [-0.23, 1.33, -1.8, 0.7, 2.5], "RPBE": [-0.3, 1.27, -1.2, 1.2, 2.9], "bonds_at_the_saddle": "C–H 1.68 Å", "log10_prefactor": 12.4}, {"step": "(Cp)* + H* → CpH*", "times": "2", "rev-vdW-DF2": [0.61, 1.42, -2.8, -0.2, 1.7], "r²SCAN+rVV10": [0.62, 1.52, -3.9, -1.1, 0.9], "optB88-vdW": [0.63, 1.44, -3.0, -0.4, 1.5], "RPBE": [0.65, 1.5, -3.7, -0.9, 1.0], "bonds_at_the_saddle": "C–H 1.68 Å", "log10_prefactor": 12.3}, {"step": "CpH* → CpH(g)", "times": "2", "rev-vdW-DF2": [1.72, 1.72, -0.3, 2.8, 5.0], "r²SCAN+rVV10": [2.26, 2.26, -6.1, -1.9, 1.0], "optB88-vdW": [1.93, 1.93, -2.5, 1.0, 3.5], "RPBE": [0.63, 0.63, 11.4, 12.5, 13.1], "log10_prefactor": 18.0}, {"step": "CH3C(CH2)CH3* → CH3C(CH2)CH3(g)", "rev-vdW-DF2": [0.9, 0.9, 7.3, 9.0, 10.1], "r²SCAN+rVV10": [1.37, 1.37, 2.3, 4.8, 6.6], "optB88-vdW": [1.1, 1.1, 5.1, 7.2, 8.6], "RPBE": [0.03, 0.03, 13.0, 13.1, 13.1], "log10_prefactor": 16.9}, {"step": "CHCN* + H* → CH2CN*", "times": "3/2", "rev-vdW-DF2": [-0.14, 1.13, 1.0, 3.1, 4.5], "r²SCAN+rVV10": [0.16, 1.38, -1.7, 0.8, 2.6], "optB88-vdW": [0.0, 1.22, 0.0, 2.3, 3.8], "RPBE": [-0.05, 1.33, -1.2, 1.3, 3.0], "bonds_at_the_saddle": "C–H 1.64 Å", "log10_prefactor": 13.0}, {"step": "CH2CN* → CN* + CH2*", "times": "3/2", "rev-vdW-DF2": [0.77, 1.57, -3.4, -0.6, 1.4], "r²SCAN+rVV10": [0.5, 1.45, -2.0, 0.5, 2.3], "optB88-vdW": [0.63, 1.5, -2.6, 0.1, 2.0], "RPBE": [0.73, 1.64, -4.1, -1.2, 0.9], "bonds_at_the_saddle": "C–C 1.92 Å", "log10_prefactor": 13.3}, {"step": "HfN* → HfN(s), as at a kink, with no saddle by assumption", "reaction_energy_eV": {"rev-vdW-DF2": -3.27, "r²SCAN+rVV10": -3.31, "optB88-vdW": -3.12, "RPBE": -2.89}}, {"step": "CH2* + H* → CH3*", "times": "3/2", "rev-vdW-DF2": [-0.74, 0.8, 4.7, 6.2, 7.3], "r²SCAN+rVV10": [-0.5, 1.03, 2.3, 4.2, 5.6], "optB88-vdW": [-0.63, 0.86, 4.1, 5.7, 6.9], "RPBE": [-0.82, 0.87, 4.0, 5.7, 6.8], "bonds_at_the_saddle": "C–H 1.92 Å", "log10_prefactor": 13.3}, {"step": "CH3* + H* → CH4*", "times": "3/2", "rev-vdW-DF2": [0.18, 1.49, -3.7, -0.9, 1.1], "r²SCAN+rVV10": [0.5, 1.78, -6.8, -3.5, -1.1], "optB88-vdW": [0.34, 1.65, -5.4, -2.3, -0.1], "RPBE": [0.3, 1.73, -6.2, -3.0, -0.7], "bonds_at_the_saddle": "C–H 1.57 Å", "log10_prefactor": 12.2}, {"step": "CH4* → CH4(g)", "times": "3/2", "rev-vdW-DF2": [0.21, 0.21, 11.9, 12.1, 12.2], "r²SCAN+rVV10": [0.29, 0.29, 11.0, 11.4, 11.6], "optB88-vdW": [0.25, 0.25, 11.5, 11.8, 11.9], "RPBE": [-0.14, 0.0, 13.0, 13.1, 13.1], "log10_prefactor": 13.9}]}]}, "competing_reactions": {"fastest_steps_of_each_reactant_and_ligand": {"Hf(CH3)2Cp2*": [{"step": "Hf(CH3)2Cp2* → Hf(CH3)2Cp2(g)", "rev-vdW-DF2": [1.07, 1.07, 6.6, 8.5, 9.7], "r²SCAN+rVV10": [1.33, 1.33, 3.9, 6.2, 7.8], "optB88-vdW": [1.24, 1.24, 4.8, 7.0, 8.5], "RPBE": [-0.2, 0.0, 13.0, 13.1, 13.1], "log10_prefactor": 17.9}, {"step": "Hf(CH3)2Cp2* → Hf(cyclo[CCHCHCHCH])(CH3)2(Cp)* + H*", "rev-vdW-DF2": [-1.73, 0.67, 5.8, 6.7, 7.4], "r²SCAN+rVV10": [-2.3, 0.46, 8.0, 8.6, 9.0], "optB88-vdW": [-1.91, 0.63, 6.2, 7.1, 7.7], "RPBE": [-0.59, 0.96, 2.7, 4.1, 5.2], "bonds_at_the_saddle": "C–H 1.32 Å", "log10_prefactor": 12.6}, {"step": "Hf(CH3)2Cp2* → Hf(CH3)Cp2* + CH3*", "values": "as above"}], "(CH3)3CNH2*": [{"step": "(CH3)3CNH2* → (CH3)3CNH2(g)", "rev-vdW-DF2": [1.27, 1.27, 4.2, 6.4, 7.9], "r²SCAN+rVV10": [1.45, 1.45, 2.3, 4.8, 6.5], "optB88-vdW": [1.4, 1.4, 2.9, 5.3, 6.9], "RPBE": [0.29, 0.29, 13.0, 13.1, 13.1], "log10_prefactor": 17.6}, {"step": "(CH3)3CNH2* → (CH3)3CNH* + H*", "rev-vdW-DF2": [-0.41, 0.98, 3.6, 5.2, 6.3], "r²SCAN+rVV10": [-0.73, 0.95, 4.0, 5.4, 6.5], "optB88-vdW": [-0.58, 1.03, 3.1, 4.8, 5.9], "RPBE": [-0.6, 1.08, 2.6, 4.3, 5.5], "bonds_at_the_saddle": "N–H 1.47 Å", "log10_prefactor": 13.8}, {"step": "(CH3)3CNH2* → CH3C(CH3)CH3* + NH2*", "values": "as above"}], "CH3*": [{"step": "CH3* → CH2* + H*", "values": "as above"}, {"step": "CH3* → CH3(g)", "rev-vdW-DF2": [2.48, 2.48, -10.1, -5.7, -2.7], "r²SCAN+rVV10": [2.57, 2.57, -11.0, -6.5, -3.3], "optB88-vdW": [2.55, 2.55, -10.9, -6.4, -3.2], "RPBE": [2.18, 2.18, -6.9, -3.1, -0.4], "log10_prefactor": 16.1}], "(Cp)*": [{"step": "(Cp)* → cyclo[CCHCHCHCH]* + H*", "rev-vdW-DF2": [0.37, 1.6, -3.6, -0.8, 1.1], "r²SCAN+rVV10": [0.07, 1.48, -2.3, 0.2, 2.0], "optB88-vdW": [0.23, 1.56, -3.1, -0.5, 1.4], "RPBE": [0.3, 1.57, -3.2, -0.5, 1.3], "bonds_at_the_saddle": "C–H 1.68 Å", "log10_prefactor": 13.2}]}, "the_precursor_alone": {"about": "One dose and purge of the precursor on the clean face at 400 °C, in rev-vdW-DF2's simulation.", "gases_given_off_less_taken_up_per_nm2": {"Hf(CH3)2Cp2(g)": -1.4, "H2(g)": 1.0, "C2H4(g)": 0.21, "C2H2(g)": 0.0052}, "left_on_each_nm2": {"Hf(cyclo[CCHCHCHCH])(CH3)2(Cp)*": 1.2, "Hf(cyclo[CCHCHCHCH])(Cp)*": 0.14, "cyclo[CCHCHCHCH]*": 0.11, "Hf(cyclo[CCHCHCHCH])*": 0.08}, "one_of_its_routes": "Hf(CH3)2Cp2(g) → Hf(cyclo[CCHCHCHCH])(CH3)2(Cp)* + 1/2 H2(g)", "steps": [{"step": "Hf(CH3)2Cp2(g) → Hf(CH3)2Cp2*", "values": "as above"}, {"step": "Hf(CH3)2Cp2* → Hf(cyclo[CCHCHCHCH])(CH3)2(Cp)* + H*", "values": "as above"}, {"step": "2 H* → H2*", "times": "1/2", "rev-vdW-DF2": [0.57, 1.15, 0.9, 3.0, 4.5], "r²SCAN+rVV10": [0.92, 1.37, -1.5, 1.1, 2.9], "optB88-vdW": [0.73, 1.28, -0.5, 1.8, 3.5], "RPBE": [0.76, 1.35, -1.2, 1.3, 3.0], "bonds_at_the_saddle": "H–H 1.17 Å", "log10_prefactor": 13.1}, {"step": "H2* → H2(g)", "times": "1/2", "rev-vdW-DF2": [12.4, 12.5, 12.6], "r²SCAN+rVV10": [0.22, 0.22, 11.7, 11.9, 12.1], "optB88-vdW": [0.16, 0.16, 12.3, 12.5, 12.5], "RPBE": [-0.05, 0.0, 13.0, 13.1, 13.1], "log10_prefactor": 13.9}]}, "by_thermodynamics": {"about": "Each reactant's most favourable overall reaction by itself or with the film, whatever its rate, among the calculated solids and this network's gases, by rev-vdW-DF2's free energy at 300 °C.", "Hf(CH3)2Cp2": {"reaction": "Hf(CH3)2Cp2(g) → HfC(s) + 7 C(s) + 4 CH4(g)", "electronic energy, and free energy at 200, 300 and 400 °C with each gas at 1 bar, in eV": {"rev-vdW-DF2": [-5.09, -6.79, -7.11, -7.41], "r²SCAN+rVV10": [-5.17, -6.86, -7.19, -7.49], "optB88-vdW": [-5.1, -6.8, -7.12, -7.43], "RPBE": [-4.22, -5.92, -6.24, -6.54]}, "agreement": "The functionals agree on the sign at 300 °C, where they differ by up to 0.95 eV, or 14% of its mean size."}, "(CH3)3CNH2": {"reaction": "3 HfN(s) + (CH3)3CNH2(g) → Hf3N4(s) + 5/4 C(s) + 11/4 CH4(g)", "electronic energy, and free energy at 200, 300 and 400 °C with each gas at 1 bar, in eV": {"rev-vdW-DF2": [-1.44, -2.64, -2.84, -3.03], "r²SCAN+rVV10": [-1.83, -3.02, -3.22, -3.42], "optB88-vdW": [-1.67, -2.86, -3.06, -3.26], "RPBE": [-1.28, -2.48, -2.68, -2.87]}, "agreement": "The functionals agree on the sign at 300 °C, where they differ by up to 0.54 eV, or 18% of its mean size."}}, "decomposition_in_the_gas": {"method": "Single points in Gaussian bases in our DFT code, on PBE0-D3(BJ) structures, for the single steps that a search with the learned potential OrbMol-v2 found likeliest. Saddles have transition-state theory's rates, and bonds that break without one a ceiling, from rejoining at every collision. The rates are for 10 Pa of the vapour in 100 Pa of N2, and are forward ones alone, so less is lost where the products rejoin. Surfaces, chains and routes of several steps aren't counted, and can be far faster. Against 5 measured rates of silanes' and aluminium alkyls' eliminations at high pressure, the rates were off by a mean factor of 18.1 in ωB97M-V, 19.8 in PBE0-D3(BJ) and 86.0 in r²SCAN-D4. As free-energy barriers, in ωB97M-V, 8 differences between them of over 0.2 eV (0.68 on average) were 29% off, and 100% had the right sign. So ωB97M-V missed our pass mark (tenfold, with differences under 50% off and 85% right in sign). No transition metal's rate was checked, nor the slowing at low pressure. These rates aren't in the simulation.", "Hf(CH3)2Cp2": {"fastest_at_400_°C": "Hf(CH3)2Cp2 → Hf(CH2)Cp2 + CH4", "doubts": ["Some of these results are doubtful; see the notes after them."], "log10 of the calculated channels' forward rate per second at 200, 300 and 400 °C": {"ωB97M-V": [-8.7, -5.0, -2.4], "PBE0-D3(BJ)": [-6.5, -3.2, -0.9], "r²SCAN-D4": [-5.9, -2.7, -0.5], "ωB97M(2)": [-7.1, -3.7, -1.3]}, "notes_on_the_results": {"doubts": ["The total lacks Hf(CH3)2Cp2 → HfCp2 + C2H6, which has no rate but may be faster."]}}, "(CH3)3CNH2": {"fastest_at_400_°C": "(CH3)3CNH2 → CH3C(CH3)NH2 + CH3", "log10 of a ceiling on the calculated channels' forward rate per second at 200, 300 and 400 °C": {"ωB97M-V": [-17.9, -11.6, -7.0], "PBE0-D3(BJ)": [-16.1, -9.9, -5.6], "r²SCAN-D4": [-13.8, -7.9, -3.9], "ωB97M(2)": [-18.6, -12.3, -7.6], "CCSD(T)": [-18.3, -11.8, -7.1]}}}}, "simulated_growth": {"about": "Simulated every 25 °C. Growth is the metal's atoms a nm² in the last cycle, and counts from 0.15. It's unlimited, as in chemical vapour deposition, if it's over 30 or if a dose of the precursor by itself still deposits over a quarter as much after 200 to 1,900 s of it, on the shared steps, which lack any traps or routes that this cycle's add. That deposit may then still be changing, by tenfold or more. What one reactant deposits otherwise is named at about that share, and etching is a net loss of the metal. Such rates assume an endless supply of gas. Self-limited growth needn't be saturated, since the cycle may clear the residues that stop a reactant by itself. A window is where growth is self-limited, the metal's share of the deposit is within 9 at.% of the film's, the precursor doesn't go on depositing with its residues, and no foreign solid is named. One is named only if it's favoured at the end of every dose (in unlimited growth, of the precursor's), among the elements and the incomplete set of compounds, nearly all binary, that were calculated. The face also has to hold over one atom a nm² of each of its foreign elements, even if only in whole ligands, so a solid may be favoured within a window too. Of several, the one that gains most for each of its atoms is named, though another may be more stable. Here a deposit with over 7 N for 6 Hf is off the film's composition too, since Hf3N4 would otherwise count as HfN. All four functionals put every checked deposition from a halide, a carbonyl or RuO4 too far uphill, by about half of its enthalpy's mean size, so a lack of growth, or etching, may be false even where they agree.", "doubt": "On a nitride the model has only some of the states through which a real cycle may run, and the metal has to lose its halogens and organic ligands before it joins the film. That can decide the outcome, so a lack of growth may be false. Any metal from the precursor by itself grows at this compound face's rates, though it would soon cover the face, so such growth may be false. The precursor's carbon has no sink in the model's main runs, so any that stays shuts the face, and limits the growth by assumption. A lack of deposition by the precursor alone, or a window's upper end, is therefore no sign that it's stable. In the other limit, if its carbon can also become graphite with no barrier, which may be too easy, the precursor alone first goes on depositing at 550 °C in rev-vdW-DF2. Only bare C atoms and chains become graphite, so any other fragments can jam the face, and delay that by over 100 K.", "rev-vdW-DF2": {"outcomes": {"50 to 75 °C": "no growth of HfN", "100 to 575 °C": "no growth of HfN, with solid C favoured", "600 to 650 °C": "no growth of HfN, with solid C favoured; the precursor by itself deposits more if its residues can form HfC"}, "°C": [100, 150, 200, 250, 300, 350, 400], "Hf in a cycle": [0, 0, 0, 0, 0, 0, 0], "N in a cycle": [0, 0, 0, 0, 0, 0, 0.014], "Hf from the precursor alone, with no sink for its carbon": [0, 0, 0, 0, 0, 0, 0], "Hf from the precursor alone, if its residues can form solids, and its carbon graphite, with no barrier": [0, 0, 0, 0, 0, 0, 0], "still_changing_in_the_last_cycle": "425 °C", "C left in broken ligands by its first dose": [7.1, 7.0, 7.0, 6.9, 6.9, 7.1, 7.7], "at_400_°C_where_the_cycles_give_no_growth": {"left_on_each_nm2": {"CHCN*": 3.7, "Hf(cyclo[CCHCHCHCH])(CH3)2(Cp)*": 0.45}, "most_limiting_step": "None was confirmed. Making (CH3)3CNH2* → (CH3)3CNH* + H* ten times faster both ways raises the growth a few cycles later from 0.00048 to 0.0033, the most of 72 tried that pile up no residue, but that gain fades. Over the last 20 of 200 more cycles the mean growth is 0.00012 with that haste, and 9.8e-08 without. No other step was followed so long."}}, "r²SCAN+rVV10": {"outcomes": {"50 to 100 °C": "no growth of HfN", "125 to 650 °C": "no growth of HfN, with solid C favoured"}, "°C": [100, 150, 200, 250, 300, 350, 400], "Hf in a cycle": [0, 0, 0, 0, 0, 0, 0], "N in a cycle": [0, 0, 0, 0, 0, 0.0069, 0], "Hf from the precursor alone, with no sink for its carbon": [0, 0, 0, 0, 0, 0, 0], "Hf from the precursor alone, if its residues can form solids, and its carbon graphite, with no barrier": [0, 0, 0, 0, 0, 0, 0], "still_changing_in_the_last_cycle": "350 °C", "C left in broken ligands by its first dose": [7.1, 7.1, 7.1, 7.1, 7.1, 7.3, 7.5], "at_400_°C_where_the_cycles_give_no_growth": {"left_on_each_nm2": {"CHCN*": 5.0, "CHCCH*": 0.36, "cyclo[CCHCHCHCH]*": 0.11}, "most_limiting_step": "The face is still slowly filling with C, of which the doses remove less than they bring."}}, "optB88-vdW": {"outcomes": {"50 to 75 °C": "no growth of HfN", "100 to 600 °C": "no growth of HfN, with solid C favoured", "625 °C": "no growth of HfN, with solid C favoured; the precursor by itself deposits more if its residues can form HfC", "650 °C": "unlimited growth, off the film's composition, with solid C favoured; the precursor by itself deposits more if its residues can form HfC"}, "°C": [100, 150, 200, 250, 300, 350, 400], "Hf in a cycle": [0, 0, 0, 0, 0, 0, 0], "N in a cycle": [0, 0, 0, 0, 0.0072, 0, 0], "Hf from the precursor alone, with no sink for its carbon": [0, 0, 0, 0, 0, 0, 0], "Hf from the precursor alone, if its residues can form solids, and its carbon graphite, with no barrier": [0, 0, 0, 0, 0, 0, 0.0071], "C left in broken ligands by its first dose": [7.0, 6.9, 6.8, 6.7, 6.8, 7.6, 8.1], "at_400_°C_where_the_cycles_give_no_growth": {"left_on_each_nm2": {"CHCN*": 4.7, "CHCCH*": 0.35, "cyclo[CCHCHCHCH]*": 0.23}, "most_limiting_step": "Hf(CH3)2Cp2* → Hf(CH3)Cp2* + CH3*, in the dose and purge of Hf(CH3)2Cp2. Its barrier on the bare face is 0.66 eV. Made ten times faster both ways, it raises the growth a few cycles later from 8.1e-06 to 5.2e-05, the most of 60 tried that pile up no residue. Over the last 20 of 200 more cycles the mean growth is 5.1e-05 with that haste, and 7.5e-06 without."}}, "RPBE": {"outcomes": {"50 to 650 °C": "no growth of HfN"}, "°C": [100, 150, 200, 250, 300, 350, 400], "Hf in a cycle": [0, 0, 0, 0, 0, 0, 0], "N in a cycle": [0, 0, 0, 0, 0, 0, 0], "Hf from the precursor alone, with no sink for its carbon": [0, 0, 0, 0, 0, 0, 0], "Hf from the precursor alone, if its residues can form solids, and its carbon graphite, with no barrier": [0, 0, 0, 0, 0, 0, 0], "C left in broken ligands by its first dose": [0, 0, 0, 0, 0, 0, 0], "at_400_°C_where_the_cycles_give_no_growth": {"left_on_each_nm2": {}}}, "rev-vdW-DF2, if every adsorbate crowds every other": {"50 to 100 °C": "no growth of HfN", "125 to 550 °C": "no growth of HfN, with solid C favoured", "575 to 650 °C": "no growth of HfN, with solid C favoured; the precursor by itself deposits more if its residues can form HfC"}}, "one_simulated_cycle": {"about": "Cycle 100 of rev-vdW-DF2's simulation at 400 °C, on each nm². Only the largest amounts are given.", "doses": [{"dose": "Hf(CH3)2Cp2", "gases_given_off_less_taken_up": {}, "left_after_its_purge": {"CHCN*": 3.6, "Hf(cyclo[CCHCHCHCH])(CH3)2(Cp)*": 0.46}, "change_in_solids": {}}, {"dose": "(CH3)3CNH2", "gases_given_off_less_taken_up": {"(CH3)3CNH2(g)": -3.0, "H2(g)": 2.9, "CH3C(CH3)NH(g)": 2.9, "C2H4(g)": 1.3, "CH3(g)": 0.21, "CH3C(CH2)CH3(g)": 0.069, "CH2CCH2(g)": 0.051}, "left_after_its_purge": {"CHCN*": 3.7, "Hf(cyclo[CCHCHCHCH])(CH3)2(Cp)*": 0.45}, "change_in_solids": {"HfN(s)": -0.041}}], "atoms_still_piling_up_in_each_cycle": {"N": 0.028}}, "simulated_window_up_to_400_°C": {"rev-vdW-DF2": "none", "r²SCAN+rVV10": "none", "optB88-vdW": "none", "RPBE": "none", "agreement": "No functional has one.", "rev-vdW-DF2, if every adsorbate crowds every other": "none"}}